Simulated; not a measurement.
{"formula": "ScMgZnSn", "space_group": "Pmmm", "property": "electric field gradients and quadrupole couplings", "method": {"name": "r²SCAN", "program": "dft", "known_error": "In our tests on 74 crystals, 83 quadrupole couplings of various elements lay typically 10% from the measured ones, and within 25% four times in five, though small ones can be far off."}, "notes": ["The gradients are for atoms at rest. Vzz is the tensor's principal value of largest size. A coupling is the size of eQVzz/h, for the isotope's tabulated quadrupole moment Q (Stone, IAEA, INDC(NDS)-0833, 2021).", "Spin–orbit coupling is left out, which can move the gradients at and beside Sn. In our tests it moved some heavy elements' by next to nothing, and Bi's in Bi₂Se₃ by over half."], "caution": "Some of these results are doubtful; see the notes after them.", "values": {"sites": {"Sc": {"Vzz_1e21_V_per_m2": -0.46, "asymmetry": 0.41, "Vzz_axis": "along a", "isotope": "45Sc", "quadrupole_coupling_size_MHz": 2.44, "highest_NQR_line_MHz": 0.514}, "Mg": {"Vzz_1e21_V_per_m2": 0.76, "asymmetry": 0.79, "isotope": "25Mg", "quadrupole_coupling_size_MHz": 3.64, "highest_NQR_line_MHz": 0.997}, "Zn": {"Vzz_1e21_V_per_m2": -3.69, "asymmetry": 0.74, "isotope": "67Zn", "quadrupole_coupling_size_MHz": 10.9, "highest_NQR_line_MHz": 3.01}, "Sn": {"Vzz_1e21_V_per_m2": 16.4, "asymmetry": 0.59}}}, "structure": {"cell": {"a": 4.16, "b": 4.301, "c": 4.434}, "sites": [["Sc", "1a", 0, 0, 0], ["Mg", "1g", 0, 0.5, 0.5], ["Zn", "1d", 0.5, 0, 0.5], ["Sn", "1f", 0.5, 0.5, 0]], "relaxed_in": "r²SCAN", "starting_structure": "a calculated one from the Alexandria database"}, "ground_state": {"method": "r²SCAN", "program": "dft", "energy_above_hull_meV_per_atom": 29, "magnetic_order": "none"}, "notes_on_the_results": {"notes": ["At Mg, Zn and Sn, a coarser mesh of k-points may change the gradient by up to a quarter, or by 0.04 × 10²¹ V/m² where it is small."]}, "run_times": {"this_property": ["r²SCAN single point with electric field gradients, 2 runs (4 atoms): 12 s (4,732 k-points) and 23 s (12,312 k-points) on 16 vCPUs (AMD EPYC)."]}}